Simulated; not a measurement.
{"formula": "NaCdVO4", "space_group": "Cmcm", "property": "surface energy and band edges", "of": {"face": "(0 1 0)", "termination": "2 O, with Na at 0.69 Å beneath it as cut"}, "method": {"name": "r²SCAN on a slab, with HSE06 for the band edges that are marked so", "program": "dft", "known_error": "In our tests on ten faces, ionisation energies were on average 0.4 eV off in HSE06 and 0.8 in r²SCAN, and up to 1.1 and 1.7 too low (MgO), and seven faces' affinities 0.3 and 0.4 eV off on average, and up to 0.9 and 1.2; the surface energy is untested."}, "notes": ["The band edges are the crystal's own, and leave out the face's states in the gap.", "The cut isn't flat, but goes round some atoms.", "The cut breaks 9.8 Cd–O (2.25 Å) and 9.8 Na–O (2.97 Å) bonds per nm², for the two new faces together.", "The slab is bare and stoichiometric. A learned potential (PET-OMat) chose its cut and starting positions, from which r²SCAN relaxed it, with its middle held. A reconstruction may have been missed.", "The remaining notes are on the crystal's structure and ground state.", "In a chromate or an alkali metal's vanadate, the gap in r²SCAN can be too wide, as four were by 15 to 23% in our tests."], "caution": "The crystal's structure or ground state is in some doubt; see the notes after the results.", "values": {"surface_energy_J_per_m2": 0.65, "ionisation_energy_eV": 7.46, "electron_affinity_eV": 3.9, "ionisation_energy_hse06_eV": 8.18, "electron_affinity_hse06_eV": 3.48, "gap_at_face_eV": 3.03, "filled_surface_states_above_valence_top_eV": 0.4, "empty_surface_states_below_conduction_bottom_eV": 0.13, "tensile_surface_stress_averaged_over_directions_N_per_m": 1.6, "outer_atoms_move_out_from_slab_middle_A": {"O": -0.12}}, "structure": {"cell": {"a": 5.828, "b": 9.129, "c": 7.034}, "sites": [["Na", "4c", 0, 0.3174, 0.25], ["Cd", "4a", 0, 0, 0], ["V", "4c", 0, 0.6498, 0.25], ["O", "8f", 0, 0.2423, 0.5562], ["O", "8g", 0.242, 0.5373, 0.25]], "relaxed_in": "r²SCAN", "starting_structure": "a calculated one from the Materials Project", "slab": {"atoms": 70, "thickness_A": 22.8, "surface_cell": {"a": 5.83, "b": 7.03, "gamma": 90.0}}}, "ground_state": {"method": "r²SCAN", "program": "dft", "energy_above_hull_meV_per_atom": 0, "magnetic_order": "none"}, "notes_on_the_results": {"notes": ["The remaining notes are on the crystal's structure and ground state.", "Learned potentials relaxed some other structures of this formula and put them higher, and DFT didn't calculate them, so one may still be lower."]}, "run_times": {"this_property": ["The learned potential PET-OMat, first guess at the structure, which DFT may not use (14 atoms): 8 s on 4 vCPUs (AMD EPYC).", "The learned potential PET-OMat, screening and relaxations of candidate slabs, 3 runs (at most 128 atoms): from 94 s (1 face) to 11 min (13 faces) on 16 vCPUs, summing to 15 min.", "r²SCAN relaxation in a fixed cell, 8 runs (cell with vacuum): from 16 s (42 atoms, 9 k-points, 7 steps) to 2.7 min (140 atoms, 6 k-points, 7 steps) on 16 vCPUs, summing to 8.0 min.", "r²SCAN single point, 8 runs (cell with vacuum): from 18 s (56 atoms, 9 k-points) to 54 s (84 atoms, 6 k-points) on 16 vCPUs (Intel Xeon), summing to 4.4 min.", "r²SCAN single point, 8 runs: from 8 s (14 atoms, 81 k-points) to 67 s (56 atoms, 4 k-points, cell with vacuum) on 4 vCPUs (Intel Xeon), summing to 4.3 min.", "r²SCAN single point with band energies, 4 runs (cell with vacuum): from 53 s (70 atoms, 12 k-points, bands at 22 k-points) to 2.8 min (140 atoms, 6 k-points, bands at 14 k-points) on 16 vCPUs (Intel Xeon), summing to 5.7 min.", "r²SCAN single point with band energies, 2 runs (14 atoms, bands at 1 k-point): 7 s (48 k-points) and 9 s (36 k-points) on 4 vCPUs (Intel Xeon).", "HSE06 single point, 5 runs: from 11 s (14 atoms, 36 k-points) to 3.7 min (84 atoms, 4 k-points, cell with vacuum) on 16 vCPUs (Intel Xeon), summing to 8.5 min.", "Together these used 11 vCPU-hours.", "These runs were for 4 cuts of its faces together."]}}